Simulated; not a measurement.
{"formula": "La2NiRu2", "space_group": "Immm", "property": "plasma frequency and Fermi velocity", "method": {"name": "r²SCAN", "program": "The DFT code and BoltzTraP2 26.3.1", "known_error": "In our tests on 28 metals, its plasma frequencies missed the measured ones by 13% in the median and were mostly too high, most of all in the magnets Fe and FeSn, at 1.7 and 2.6 times the measured."}, "notes": ["BoltzTraP2 interpolated the bands from 308 irreducible k-points. The sums over the Fermi surface are at 300 K, without spin–orbit coupling. The plasma frequency is Drude's, unscreened. All electrons are taken to have one mean free path λ, which isn't calculated. Correlations that make electrons heavier are left out."], "values": {"plasma_frequency_eV": 4.31, "rms_fermi_velocity_1e5_m_per_s": 4.64, "resistivity_times_mean_free_path_1e-16_ohm_m2": 13.4, "lowest_plasma_frequency_eV": 2.66, "highest_plasma_frequency_eV": 5.48, "resistivity_times_mean_free_path_along_best_axis_1e-16_ohm_m2": 9.31, "resistivity_times_mean_free_path_along_worst_axis_1e-16_ohm_m2": 28.9}, "structure": {"cell": {"a": 4.622, "b": 4.904, "c": 9.283}, "sites": [["La", "4i", 0, 0, 0.3098], ["Ni", "2b", 0, 0.5, 0.5], ["Ru", "4g", 0, 0.252, 0]], "relaxed_in": "r²SCAN", "starting_structure": "a calculated one from the Alexandria database"}, "ground_state": {"method": "r²SCAN", "program": "dft", "energy_above_hull_meV_per_atom": 49, "magnetic_order": "none"}, "notes_on_the_results": {"notes": ["The plasma frequency is 5.48 eV along b, 4.33 along a and 2.66 along c, with a root mean square of 4.31. On their own k-mesh, these sums have 0.70 states per eV and atom at the Fermi level.", "The resistivity times λ is 9.31 × 10⁻¹⁶ Ω m² along b, 12.3 along a and 28.9 along c, with a harmonic mean of 13.4."]}, "run_times": {"this_property": ["r²SCAN single point with band energies, 3 runs (5 atoms, 432 k-points): from 9 s (bands at 129 k-points) to 21 s (bands at 320 k-points) on 4 vCPUs (AMD EPYC), summing to 49 s.", "BoltzTraP2, band interpolation and Boltzmann transport, 2 runs (5 atoms): 5 s (5 bands, 129 irreducible k-points) and 5 s (6 bands, 308 irreducible k-points) on 4 vCPUs (AMD EPYC).", "Together these used 3.9 vCPU-minutes."]}}